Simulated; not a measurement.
{"material": "amorphous SiO₂/largely crystalline HfO₂ with an oxide layer of 50% Hg and 50% Sn", "family": "dipole layers between amorphous silica and largely crystalline hafnia", "design": {"dopant": "Hg", "codopant": "Sn", "share": 50}, "added_cations_1e14_per_cm2": {"Hg": 3.63, "Sn": 3.63}, "method": "Learned potentials made this structure. NEP89 quenched the two films, and PET-MAD relaxed them, and then, with every mass set to 25 u, melted the middle of the stack at 5000 K, held it at 3200 K for 4.5 ps, cooled it to 1400 K in 9 ps and then to 100 K, and relaxed it. r²SCAN at 500 eV (PAW, Γ point, dipole correction) then relaxed it for up to 12 steps, towards 0.12 eV/Å. Atoms tagged 0 stayed where the potentials put them, and those tagged 2 moved as one body. The undoped stacks' and crystalline oxides' values were calculated beforehand in the DFT code, with the same PAW files. A threshold shift is the vacuum step of a blank, which is the same stack with a layer of HfO₂, less this stack's.", "check_against_measurements": "This method missed its check: for six elements, differences between mean shifts were 0.32 V off, where 0.25 was allowed and predicting no change gives 0.44. That supports a large change's direction, and not its size. The other quantities are unchecked. No measured shift was compared for Hg. No measured shift was compared for Sn.", "limits": "There is no silicon channel, gate metal or fixed charge, and the layer was put at the interface by hand. The potentials have no explicit long-range electrostatics. PET-MAD's energies favour large dipoles more than r²SCAN's do, so it probably exaggerates differences between layers. The slab's free faces can set its gap. The melt's height is fixed by an assumed volume for each oxide, which the added thickness mostly repeats.", "note": "This is one small glass. Its step scatters from glass to glass by 0.6 to 1.2 V, depending on the layer, so only the mean of many is a prediction. A state's shares are as the DFT code divides it among the atoms, and another division would give other shares.", "zero_of_the_shifts": "The blank only adds HfO₂ to HfO₂, which should shift nothing, yet its vacuum step lies 0.26 ± 0.05 V from that of the stack with no layer, for an unknown cause. So the zero of these shifts is unsure by about that much, and those from the blank were mostly more negative than the measured ones.", "threshold_shift_of_all_cells_V": {"mean": -0.387, "standard_error": 0.074, "cells": 104, "mean_from_the_stack_with_no_layer": -0.126}, "r2SCAN": {"vacuum_step_hafnia_less_silica_eV": -0.106, "slab_gap_eV": 2.138, "highest_filled_state_shares": {"O": 0.95, "Si": 0.0, "Hf": 0.04, "Sn": 0.01, "Hg": 0.0}, "lowest_empty_state_shares": {"O": 0.51, "Si": 0.05, "Hf": 0.01, "Sn": 0.01, "Hg": 0.43}, "threshold_shift_V": -1.735, "largest_force_left_eV_per_angstrom": 0.348, "dopants": {"Hg": {"effective_coordination_number": 2.31, "oxygen_bond_angstrom": 2.076, "share_of_its_oxygens_on_Si": 0.62, "share_of_its_oxygens_on_Hf": 0.38}, "Sn": {"effective_coordination_number": 5.26, "oxygen_bond_angstrom": 2.031, "share_of_its_oxygens_on_Si": 0.24, "share_of_its_oxygens_on_Hf": 0.81}}, "Si_O_Si_bridges": 42, "oxygens_on_one_Si": 12, "O_O_bonds": 0}, "structure_from_the_learned_potentials": {"cell_angstrom": [10.5, 10.5, 29.0], "elements": "O Si O Si O O Si Si O Si O Si O O O O Si O O O O Si Si O O O Si O O O O O Si O O O O Si O O O O Si O O Si Si Si O O O Si O O Si O O O O O O Si Si O O O O O Si Si Si Si O Hf O O Hf O O O Hf Hf O O O Hf O Hf O Hf O O Hf O O O O Hf O O O O O Hf Hf O O Hf Hf O O Hf Hf O Hf O O Hf O O O O O O O O Hf O Hf O Hf O O O O O O Hf O O O Hf Hf Hf O Sn O Sn O O Sn O Hg O Hg O Sn O Hg O O Hg O O", "tags": "00111000011111000101011110011001010101110110101111110011011000000000001111222222211212111121222212111111212122222222212111122221112212121111211111111111111111111111", "positions_angstrom": [[10.264, 2.8, 5.372], [2.263, 7.018, 6.916], [4.868, 5.876, 12.351], [8.552, 5.783, 14.047], [4.176, 7.889, 10.434], [3.798, 2.827, 8.161], [10.419, 5.594, 7.412], [8.931, 3.667, 5.881], [3.517, 6.931, 5.913], [5.197, 8.625, 11.456], [5.526, 1.904, 9.675], [4.191, 2.761, 9.686], [7.164, 2.806, 11.554], [5.337, 10.112, 10.84], [2.628, 7.058, 8.497], [5.298, 7.05, 7.737], [6.586, 6.3, 8.329], [9.539, 7.835, 18.473], [7.691, 7.498, 8.394], [8.882, 6.707, 10.603], [1.378, 5.684, 6.733], [0.205, 0.869, 12.471], [5.387, 3.569, 16.483], [9.226, 2.556, 9.906], [0.677, 0.097, 11.094], [4.754, 1.205, 6.22], [3.985, 2.627, 6.557], [7.635, 0.564, 10.095], [1.12, 2.233, 12.44], [5.816, 10.239, 8.19], [1.142, 0.468, 6.002], [4.548, 8.802, 12.931], [9.658, 3.0, 8.442], [3.684, 1.54, 13.08], [2.437, 2.69, 6.008], [2.988, 3.988, 12.454], [10.167, 6.987, 8.188], [7.351, 6.485, 11.208], [4.402, 4.267, 10.233], [6.769, 2.68, 16.599], [7.506, 3.908, 5.094], [1.479, 8.291, 10.475], [6.095, 0.408, 9.652], [3.308, 9.922, 7.312], [9.152, 1.241, 12.217], [5.055, 7.336, 6.15], [0.568, 9.541, 9.9], [9.071, 7.569, 9.222], [6.579, 5.805, 9.911], [10.131, 5.941, 13.664], [9.547, 9.023, 9.702], [3.841, 5.034, 11.527], [1.452, 8.335, 6.408], [1.031, 9.946, 8.409], [2.729, 7.392, 10.031], [3.027, 2.102, 10.598], [5.306, 8.948, 5.926], [2.516, 5.977, 10.916], [6.651, 7.929, 11.457], [5.923, 6.235, 5.284], [10.247, 4.506, 8.594], [1.723, 9.815, 6.987], [6.281, 4.722, 5.856], [6.855, 5.044, 7.345], [4.933, 3.802, 5.928], [8.547, 2.899, 7.264], [9.44, 5.187, 6.191], [0.447, 2.175, 7.857], [0.943, 2.064, 6.287], [4.836, 10.209, 6.885], [2.689, 2.396, 12.162], [8.262, 1.797, 10.984], [6.157, 0.547, 14.596], [9.441, 1.07, 19.643], [0.542, 6.288, 23.842], [0.537, 8.73, 23.904], [9.291, 2.342, 23.481], [2.288, 6.337, 21.883], [4.037, 6.287, 23.84], [2.289, 1.089, 21.899], [2.288, 7.583, 23.472], [0.148, 3.962, 18.586], [0.191, 3.857, 16.489], [9.288, 9.062, 22.09], [2.564, 9.588, 17.936], [5.791, 2.342, 23.481], [3.537, 1.481, 19.163], [2.69, 8.232, 16.374], [1.925, 6.89, 17.664], [2.432, 6.272, 19.528], [5.785, 6.341, 21.883], [2.397, 6.845, 14.775], [0.541, 4.924, 22.365], [2.289, 3.807, 22.084], [7.54, 8.73, 23.906], [0.539, 3.486, 23.9], [4.575, 7.935, 16.766], [9.288, 7.585, 23.474], [7.153, 9.048, 17.236], [4.342, 6.845, 19.282], [1.457, 1.324, 16.642], [3.854, 4.611, 20.338], [0.402, 10.288, 20.246], [8.824, 6.331, 19.634], [4.039, 10.176, 22.382], [0.637, 2.49, 19.935], [9.292, 6.337, 21.887], [0.734, 9.04, 18.684], [7.54, 10.178, 22.384], [5.79, 3.812, 22.086], [7.54, 1.044, 23.858], [2.289, 2.339, 23.482], [0.539, 10.176, 22.382], [9.293, 3.808, 22.082], [7.542, 4.924, 22.363], [0.542, 1.042, 23.858], [4.037, 8.728, 23.902], [7.171, 0.468, 16.258], [4.04, 1.042, 23.857], [7.59, 0.365, 20.068], [2.155, 4.189, 18.628], [9.738, 0.001, 17.946], [8.896, 1.674, 15.805], [5.79, 9.066, 22.094], [7.542, 3.486, 23.896], [5.79, 1.093, 21.899], [5.788, 7.584, 23.472], [5.507, 0.462, 17.561], [5.52, 8.38, 18.481], [8.303, 4.336, 14.726], [4.039, 4.923, 22.365], [2.288, 9.062, 22.091], [7.566, 4.894, 20.307], [9.29, 1.088, 21.901], [0.477, 8.846, 16.364], [7.537, 6.289, 23.836], [4.915, 9.751, 19.867], [2.593, 2.874, 20.092], [0.259, 5.316, 20.085], [9.066, 2.647, 18.407], [4.038, 3.485, 23.898], [8.837, 8.21, 16.564], [3.293, 0.92, 17.178], [5.715, 5.08, 19.426], [5.508, 4.229, 14.939], [10.449, 0.338, 15.832], [6.922, 6.985, 19.069], [4.436, 10.474, 13.937], [4.087, 2.644, 16.483], [7.646, 5.807, 12.662], [8.636, 3.532, 16.531], [3.32, 10.1, 15.474], [6.425, 3.325, 13.322], [8.293, 6.9, 15.177], [1.22, 5.352, 15.628], [1.353, 7.804, 20.032], [5.712, 1.076, 19.576], [5.844, 3.01, 19.394], [0.803, 5.904, 12.102], [5.454, 4.85, 17.449], [9.005, 5.191, 17.946], [4.243, 5.876, 14.616], [8.699, 9.794, 15.399], [0.482, 0.151, 13.866]]}, "structure_after_r2SCAN": {"cell_angstrom": [10.5, 10.5, 29.0], "elements": "O Si O Si O O Si Si O Si O Si O O O O Si O O O O Si Si O O O Si O O O O O Si O O O O Si O O O O Si O O Si Si Si O O O Si O O Si O O O O O O Si Si O O O O O Si Si Si Si O Hf O O Hf O O O Hf Hf O O O Hf O Hf O Hf O O Hf O O O O Hf O O O O O Hf Hf O O Hf Hf O O Hf Hf O Hf O O Hf O O O O O O O O Hf O Hf O Hf O O O O O O Hf O O O Hf Hf Hf O Sn O Sn O O Sn O Hg O Hg O Sn O Hg O O Hg O O", "tags": "00111000011111000101011110011001010101110110101111110011011000000000001111222222211212111121222212111111212122222222212111122221112212121111211111111111111111111111", "positions_angstrom": [[10.264, 2.8, 5.372], [2.263, 7.018, 6.916], [4.731, 5.753, 12.474], [8.309, 5.48, 13.93], [4.224, 7.672, 10.349], [3.798, 2.827, 8.161], [10.419, 5.594, 7.412], [8.931, 3.667, 5.881], [3.517, 6.931, 5.913], [5.152, 8.436, 11.429], [5.183, 1.731, 9.909], [3.967, 2.738, 9.732], [7.175, 2.865, 11.359], [5.356, 9.913, 10.832], [2.628, 7.058, 8.497], [5.298, 7.05, 7.737], [6.586, 6.3, 8.329], [9.282, 7.254, 18.124], [7.691, 7.498, 8.394], [8.85, 6.661, 10.579], [1.378, 5.684, 6.733], [0.031, 0.753, 12.422], [5.021, 3.017, 16.042], [9.274, 2.479, 9.884], [0.638, 0.11, 11.041], [4.754, 1.205, 6.22], [3.985, 2.627, 6.557], [7.527, 0.604, 9.968], [0.869, 2.157, 12.525], [5.816, 10.239, 8.19], [1.142, 0.468, 6.002], [4.297, 8.588, 12.786], [9.658, 3.0, 8.442], [3.422, 1.304, 12.786], [2.437, 2.69, 6.008], [2.765, 3.878, 12.503], [10.167, 6.987, 8.188], [7.33, 6.361, 11.153], [4.26, 4.208, 10.356], [6.467, 2.206, 16.189], [7.506, 3.908, 5.094], [1.531, 8.311, 10.478], [5.971, 0.356, 9.687], [3.308, 9.922, 7.312], [8.983, 1.085, 12.13], [5.055, 7.336, 6.15], [0.577, 9.516, 9.89], [9.068, 7.549, 9.23], [6.538, 5.739, 9.862], [9.82, 6.054, 13.77], [9.557, 8.99, 9.719], [3.65, 4.95, 11.663], [1.452, 8.335, 6.408], [1.031, 9.946, 8.409], [2.71, 7.31, 10.055], [2.632, 2.211, 10.483], [5.306, 8.948, 5.926], [2.41, 5.972, 11.023], [6.605, 7.756, 11.542], [5.923, 6.235, 5.284], [10.247, 4.506, 8.594], [1.723, 9.815, 6.987], [6.281, 4.722, 5.856], [6.855, 5.044, 7.345], [4.933, 3.802, 5.928], [8.547, 2.899, 7.264], [9.44, 5.187, 6.191], [0.447, 2.175, 7.857], [0.943, 2.064, 6.287], [4.836, 10.209, 6.885], [2.403, 2.334, 12.097], [8.208, 1.764, 10.886], [5.894, 0.12, 14.258], [9.138, 0.482, 19.285], [0.242, 5.696, 23.46], [0.236, 8.138, 23.522], [8.991, 1.75, 23.099], [1.987, 5.745, 21.501], [3.737, 5.695, 23.458], [1.988, 0.498, 21.517], [1.987, 6.991, 23.09], [-0.136, 3.328, 18.212], [-0.047, 3.228, 16.13], [8.988, 8.47, 21.708], [2.399, 8.896, 17.604], [5.49, 1.75, 23.099], [3.282, 0.886, 18.9], [2.265, 7.628, 15.922], [1.64, 6.304, 17.269], [2.128, 5.657, 19.132], [5.485, 5.749, 21.501], [2.167, 6.184, 14.445], [0.24, 4.333, 21.983], [1.988, 3.216, 21.702], [7.239, 8.138, 23.523], [0.239, 2.895, 23.518], [4.301, 7.338, 16.258], [8.988, 6.994, 23.092], [6.797, 8.568, 16.899], [4.03, 6.253, 18.87], [1.121, 0.724, 16.64], [3.557, 4.009, 19.955], [0.119, 9.708, 19.855], [8.556, 5.739, 19.266], [3.738, 9.585, 21.999], [0.322, 1.892, 19.601], [8.991, 5.746, 21.504], [0.493, 8.456, 18.333], [7.24, 9.586, 22.002], [5.49, 3.221, 21.704], [7.24, 0.453, 23.476], [1.989, 1.748, 23.1], [0.238, 9.585, 22.0], [8.992, 3.216, 21.7], [7.242, 4.332, 21.981], [0.242, 0.451, 23.476], [3.736, 8.136, 23.52], [6.884, 0.006, 15.915], [3.74, 0.45, 23.475], [7.299, -0.238, 19.721], [1.862, 3.566, 18.27], [9.339, -0.64, 17.579], [8.611, 1.187, 15.452], [5.49, 8.474, 21.712], [7.242, 2.895, 23.514], [5.489, 0.502, 21.517], [5.488, 6.992, 23.09], [5.218, -0.023, 17.211], [5.201, 7.761, 18.115], [8.199, 3.954, 14.42], [3.738, 4.332, 21.983], [1.987, 8.471, 21.709], [7.276, 4.336, 19.918], [8.989, 0.497, 21.518], [0.242, 8.342, 16.025], [7.237, 5.698, 23.454], [4.668, 9.145, 19.468], [2.271, 2.273, 19.768], [-0.032, 4.714, 19.694], [8.764, 2.031, 18.028], [3.738, 2.893, 23.516], [8.476, 7.755, 16.309], [3.017, 0.306, 16.939], [5.411, 4.452, 19.049], [5.058, 3.768, 14.578], [10.147, -0.141, 15.622], [6.638, 6.421, 18.643], [4.076, 10.274, 13.755], [3.791, 1.972, 16.033], [7.535, 5.504, 12.486], [8.351, 3.033, 16.178], [2.946, 9.601, 15.167], [6.143, 3.127, 13.012], [7.651, 6.418, 15.059], [1.149, 4.612, 15.286], [1.058, 7.192, 19.65], [5.446, 0.494, 19.235], [5.593, 2.428, 19.033], [0.75, 6.042, 12.388], [5.035, 4.245, 17.095], [8.737, 4.594, 17.568], [4.809, 6.189, 14.574], [8.424, 9.295, 15.078], [0.309, -0.137, 13.708]]}, "run_times": ["melt and quench of 2 cells with the learned potential PET-MAD, 64 runs (164 atoms): 2,399 to 5,592 s each on 4 vCPUs (AMD EPYC, Intel Xeon).", "r²SCAN relaxation, 123 runs (164 atoms): 128 to 1,615 s each on 16 vCPUs (AMD EPYC, Intel Xeon).", "HSE06 single point, 4 runs (164 atoms): 412 to 1,012 s each on 16 vCPUs (AMD EPYC, Intel Xeon)."]}